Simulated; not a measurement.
{"formula": "Dy11In6Si4", "space_group": "I4/mmm", "property": "electric field gradients and quadrupole couplings", "method": {"name": "r²SCAN", "program": "our DFT code", "known_error": "In our tests on 74 crystals, 83 quadrupole couplings of various elements lay typically 10% from the measured ones, and within 25% four times in five, though small ones can be far off."}, "notes": ["The gradients are for atoms at rest. Vzz is the tensor's principal value of largest size. A coupling is the size of eQVzz/h, for the isotope's tabulated quadrupole moment Q (Stone, IAEA, INDC(NDS)-0833, 2021). A site's number counts its element's sites in the structure's order.", "Spin–orbit coupling is left out, which can move the gradients at and beside In. In our tests it moved some heavy elements' by next to nothing, and Bi's in Bi₂Se₃ by over half.", "In our tests on five metals of lanthanides with 4f in the core, each relaxed in both codes, our DFT code's and VASP's gradients at atoms other than the lanthanide and Pt differed by up to a quarter, and small ones and their asymmetries by more.", "Any hyperfine field from the 4f moments of Dy is left out.", "The remaining notes are on the crystal's structure and ground state.", "Dy is calculated as trivalent, with its 4f electrons held in the core, so their moment and levels are left out. Its PAW file is pslibrary's, regenerated with an added f projector that was set by agreement with VASP."], "caution": "Some of these results are doubtful; see the notes after them.", "structure": {"cell": {"a": 11.438, "c": 16.156}, "sites": [["Dy", "4e", 0, 0, 0.3317], ["Dy", "8h", 0.1675, 0.1675, 0], ["Dy", "16n", 0, 0.2504, 0.1864], ["Dy", "16n", 0, 0.3469, 0.3996], ["In", "8h", 0.3716, 0.3716, 0], ["In", "16m", 0.2062, 0.2062, 0.3295], ["Si", "4d", 0, 0.5, 0.25], ["Si", "4e", 0, 0, 0.1219], ["Si", "8i", 0.3463, 0, 0]], "relaxed_in": "r²SCAN", "starting_structure": "a calculated one from the Materials Project"}, "values": {"sites": {"Dy1": {"Vzz_1e21_V_per_m2": null}, "Dy2": {"Vzz_1e21_V_per_m2": null}, "Dy3": {"Vzz_1e21_V_per_m2": null}, "Dy4": {"Vzz_1e21_V_per_m2": null}, "In1": {"Vzz_1e21_V_per_m2": 3.23, "asymmetry": 0.8, "Vzz_axis": "at right angles to c", "isotope": "115In", "quadrupole_coupling_size_MHz": 60.3, "highest_NQR_line_MHz": 9.51}, "In2": {"Vzz_1e21_V_per_m2": 15.8, "asymmetry": 0.11, "Vzz_axis": "towards a neighbouring In", "isotope": "115In", "quadrupole_coupling_size_MHz": 296, "highest_NQR_line_MHz": 49.2}, "Si1": {"Vzz_1e21_V_per_m2": -0.68, "asymmetry": 0.0}, "Si2": {"Vzz_1e21_V_per_m2": 1.96, "asymmetry": 0.0}, "Si3": {"Vzz_1e21_V_per_m2": 1.01, "asymmetry": 0.59}}}, "ground_state": {"method": "r²SCAN", "program": "our DFT code", "energy_above_hull_meV_per_atom": 0, "magnetic_order_without_4f_moments": "none"}, "notes_on_the_results": {"notes": ["In 10²¹ V/m², Vzz comes out as +4.55 (asymmetry 0.00) at Dy1, −18.7 (asymmetry 0.01) at Dy2, +5.16 (asymmetry 0.81) at Dy3 and +9.99 (asymmetry 0.05) at Dy4. That isn't given as a value, since the 4f electrons are frozen as a round shell, which leaves out their own gradient.", "By Löwdin's projections, In1's p orbital along the axis of Vzz holds 0.74 electrons, and the two across it 0.79 each on average; In2's p orbital along the axis of Vzz holds 0.66 electrons, and the two across it 0.93 each on average. These counts move charge from anions to cations, so they compare only between sites with like neighbours, and to about 0.03 electron. In our tests such counts followed large changes of a gradient, but not always those of about 10%.", "At Si1, Si2 and Si3, a coarser mesh of k-points may change the gradient by up to a quarter, or by 0.04 × 10²¹ V/m² where it is small.", "Where the asymmetry is near 1, Vzz's sign and axis say little."]}, "run_times": {"this_property": ["Our DFT code, r²SCAN single point with electric field gradients, 2 runs (42 atoms): 29 s (5×5×5 k-mesh) and 36 s (75 k-points) on 16 vCPUs (AMD EPYC).", "Our DFT code, r²SCAN single point (42 atoms, 5×5×5 k-mesh): 65 s on 16 vCPUs (AMD EPYC).", "Together these used 35 vCPU-minutes."]}}